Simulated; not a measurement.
{"formula": "SrCaCu2Ga2", "space_group": "P-3m1", "property": "relaxed structure and formation energy", "method": {"name": "r²SCAN", "program": "dft", "known_error": "On alloys and other crystals with few anions or none in our tests, it missed measured formation enthalpies by 0.05 eV per atom and volumes by 1.5% on average. Its competing phases and elements may have used any of our builds. Put on one zero, their energies agreed within 0.13 meV per atom in nine of ten, but about one magnetic run in fifty ended in another state."}, "notes": ["The hull is built from a list of measured and predicted phases of these elements, in the same method. Most of those were relaxed by a learned potential and then loosely by DFT, which in a few left the potential's cell as it was.", "In our tests the cohesive energies of 22 transition metals missed by 0.4 eV per atom on average, and a compound carries its elements' errors in proportion.", "The states at the Fermi level are averaged over about 0.1 eV.", "The formation energy is relative to fcc Sr (ferromagnetic in r²SCAN, unlike the real metal; the moments lower that metal by about 8 meV per Sr atom), fcc Ca, fcc Cu and α-Ga.", "Our list of phases has no other structure of this formula, so none was compared."], "structure": {"cell": {"a": 4.325, "c": 8.146}, "sites": [["Sr", "1a", 0, 0, 0], ["Ca", "1b", 0, 0, 0.5], ["Cu", "2d", "1/3", "2/3", 0.2759], ["Ga", "2d", "1/3", "2/3", 0.7259]], "relaxed_in": "r²SCAN", "before_relaxation": {"source": "a calculated one from the Alexandria database", "space_group": "P-3m1", "cell": {"a": 4.428, "c": 7.86}, "sites": [["Sr", "1a", 0, 0, 0], ["Ca", "1b", 0, 0, 0.5], ["Cu", "2d", "1/3", "2/3", 0.2819], ["Ga", "2d", "1/3", "2/3", 0.7197]]}}, "values": {"formation_energy_eV_per_atom": -0.313, "energy_above_hull_meV_per_atom": 62, "cohesive_energy_eV_per_atom": 3.2, "band_gap_eV": 0.0, "states_at_fermi_level_per_eV_per_atom": 0.65, "unenhanced_sommerfeld_coefficient_mJ_per_K2_per_mol_of_atoms": 1.53, "density_g_per_cm3": 4.96, "volume_Å3_per_atom": 22.0, "magnetic_order": "none", "dimensions_of_bonding": 3, "is_polar": false, "nearest_neighbours_Å": {"Cu–Ga": 2.5, "Ca–Cu": 3.09, "Sr–Ga": 3.35}, "neighbours": {"Sr": "6 Ga at 3.35 Å and 6 Cu at 3.36 Å", "Ca": "6 Cu at 3.09 Å and 6 Ga at 3.10 Å", "Cu": "3 Ga at 2.50 Å, 3 Ca at 3.09 Å and 3 Sr at 3.36 Å", "Ga": "3 Cu at 2.50 Å, 3 Ca at 3.10 Å and 3 Sr at 3.35 Å"}, "lowest_mixture_of_other_formulas": [{"formula": "Ca3Cu4Ga2", "space_group": "C2/m", "share_of_atoms": 0.409, "formation_energy_eV_per_atom": -0.309, "structure_is_from": "OQMD"}, {"formula": "SrGa2", "space_group": "P6/mmm", "share_of_atoms": 0.258, "formation_energy_eV_per_atom": -0.602, "structure_is_from": "the Materials Project"}, {"formula": "CaCu5", "space_group": "P6/mmm", "share_of_atoms": 0.182, "formation_energy_eV_per_atom": -0.115, "structure_is_from": "the Materials Project"}, {"formula": "Sr8Ga7", "space_group": "P2_13", "share_of_atoms": 0.151, "formation_energy_eV_per_atom": -0.481, "structure_is_from": "the Materials Project"}], "energy_above_that_mixture_meV_per_atom": 62}, "notes_on_the_results": {"notes": ["DFT reaches this structure both by itself and after a learned potential has taken the relaxation's first steps. No distortion of lower symmetry was looked for, except any that an order of spins or orbitals brings, so the crystal may be unstable against one.", "No lower state came from starting with parallel spins."]}, "run_times": {"relaxation_and_ground_state": ["The learned potential PET-MAD, first guess at the structure, which DFT may not use (6 atoms): 9 s on 4 vCPUs (Intel Xeon).", "r²SCAN single point, 6 runs (6 atoms): from 7 s (75 k-points, spin-polarised) to 19 s (882 k-points) on 4 vCPUs (AMD EPYC), summing to 62 s.", "r²SCAN relaxation, 3 runs (6 atoms): from 11 s (144 k-points, 4 steps) to 26 s (375 k-points, 7 steps) on 4 vCPUs (AMD EPYC), summing to 60 s.", "r²SCAN relaxation (6 atoms, 882 k-points, 6 steps): 15 s on 16 vCPUs (AMD EPYC).", "r²SCAN single point with band energies (6 atoms, 405 k-points, bands at 208 k-points): 22 s on 4 vCPUs (AMD EPYC).", "Together these used 14 vCPU-minutes."]}}